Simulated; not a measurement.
{"formula": "RbCeMnSe3", "space_group": "Cmcm", "property": "effective masses", "method": {"name": "r²SCAN+rVV10 without spin–orbit coupling or phonons, as the bare bands' conductivity masses, averaged over each edge's carriers at 300 K", "program": "The DFT code and BoltzTraP2 26.3.1"}, "notes": ["A carrier's mass is the harmonic mean over directions.", "The distance to the next band is the least at one k-point, among the states within 0.1 eV of the edge.", "The masses are averaged over magnetic domains.", "The moments are held in their order, which a real crystal may have lost at 300 K. Another order, even of nearly the same energy, can halve or double a heavy mass.", "Values are capped at 50 mₑ. A heavier mass is only rough, and the interpolation's noise can make it far too light.", "The remaining notes are on the crystal's structure and ground state.", "r²SCAN leaves the 4f electron of trivalent Ce at the Fermi level, which can make an insulator a metal. A partly filled 4f shell has several states in r²SCAN, and a calculation can end in one that is up to 0.1 eV per atom above the lowest.", "r²SCAN+rVV10 can choose the wrong magnetic order, or give one to a crystal that really has none."], "caution": "Some of these results are doubtful; see the notes after them.", "values": {"electron_mass_mₑ": 9.0, "electron_masses_by_direction_mₑ": {"along c": 3.2, "along b": "over 50", "along a": "over 50"}, "electron_density_of_states_mass_mₑ": 8.9, "effective_density_of_conduction_states_at_300_K_per_cm3": 6.7e+20, "distance_to_the_next_conduction_band_of_its_spin_eV": 0.0, "hole_mass_mₑ": "over 50", "hole_masses_by_direction_mₑ": {"along c": "over 50", "along b": "over 50", "along a": "over 50"}, "hole_density_of_states_mass_mₑ": 27, "effective_density_of_valence_states_at_300_K_per_cm3": 3.6e+21, "distance_to_the_next_valence_band_of_its_spin_eV": 0.0}, "structure": {"cell": {"a": 4.314, "b": 14.821, "c": 11.441}, "sites": [["Rb", "4c", 0, 0.2572, 0.25], ["Ce", "4a", 0, 0, 0], ["Mn", "4c", 0, 0.5375, 0.25], ["Se", "4c", 0, 0.9408, 0.25], ["Se", "8f", 0, 0.372, 0.567]], "relaxed_in": "r²SCAN+rVV10", "starting_structure": "a calculated one from the Alexandria database"}, "ground_state": {"method": "r²SCAN+rVV10", "program": "dft", "energy_above_hull_meV_per_atom": 15, "magnetic_order": "antiferromagnetic"}, "notes_on_the_results": {"notes": ["Electrons: 3.25 mₑ along c, 65 along b and 93 along a, with a harmonic mean of 8.98. Their density-of-states mass, with all bands and valleys, is 8.92 mₑ. At the edge's own wavevector, the next band of its spin lies 0.12 eV higher. Among the states within 0.1 eV of the edge, that vertical distance falls to zero.", "Holes: 320 mₑ along c, 1000 along b and 1000 along a, with a harmonic mean of 590. Their density-of-states mass, with all bands and valleys, is 27.4 mₑ. At the edge's own wavevector, the next band of its spin lies 0.02 eV lower. Among the states within 0.1 eV of the edge, that vertical distance falls to zero.", "HSE06 puts a band edge in another valley, so the masses may differ from these.", "The gap of these bands, 0.86 eV, is well under HSE06's, 2.92, but HSE06 can overstate the gaps of such compounds, so either may be the nearer.", "The conduction band may be cerium's 4f, which r²SCAN misplaces.", "The magnetic cell is twice as large as the crystal's primitive cell. That folds the bands, so the next band can be the same one, brought from another wavevector.", "A check of the slopes at some points suggests that the interpolation makes the holes about 9% too heavy.", "The remaining notes are on the crystal's structure and ground state.", "Beside the open 4f shell of trivalent Ce, the gap in r²SCAN+rVV10 usually opens at the 4f levels, and one of this size was typically a third of HSE06's in our tests."], "on_the_method": {"known_error": "We have no test on magnets or on bands as narrow as its electrons' and holes', whose masses depend strongly on the functional, and whose real carriers often hop as small polarons."}}, "run_times": {"this_property": ["r²SCAN+rVV10 single point with band energies, 6 runs (24 atoms, 60 k-points, spin-polarised): from 2.5 min (bands at 1 k-point) to 18 min (bands at 320 k-points) on 16 vCPUs (Intel Xeon), summing to 50 min.", "BoltzTraP2, band interpolation and Boltzmann transport (24 atoms, 24 bands, 348 irreducible k-points): 7 s on 4 vCPUs (AMD EPYC).", "Together these used 13 vCPU-hours."]}}